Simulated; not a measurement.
{"formula": "Ba3Pd4In2", "space_group": "C2/m", "property": "plasma frequency and Fermi velocity", "method": {"name": "r²SCAN", "program": "The DFT code and BoltzTraP2 26.3.1", "known_error": "In our tests on 28 metals, its plasma frequencies missed the measured ones by 13% in the median and were mostly too high, most of all in the magnets Fe and FeSn, at 1.7 and 2.6 times the measured."}, "notes": ["BoltzTraP2 interpolated the bands from 4942 irreducible k-points. The sums over the Fermi surface are at 300 K, without spin–orbit coupling. The plasma frequency is Drude's, unscreened. All electrons are taken to have one mean free path λ, which isn't calculated. Correlations that make electrons heavier are left out."], "structure": {"cell": {"a": 11.615, "b": 4.677, "c": 9.226, "beta": 100.28}, "sites": [["Ba", "2a", 0, 0, 0], ["Ba", "4i", 0.3758, 0, 0.6142], ["Pd", "4i", 0.0856, 0, 0.6424], ["Pd", "4i", 0.2626, 0, 0.9135], ["In", "4i", 0.3199, 0, 0.2135]], "relaxed_in": "r²SCAN", "starting_structure": "a calculated one from the Alexandria database"}, "values": {"plasma_frequency_eV": 3.21, "rms_fermi_velocity_1e5_m_per_s": 4.89, "resistivity_times_mean_free_path_1e-16_ohm_m2": 24.9, "lowest_plasma_frequency_eV": 1.98, "highest_plasma_frequency_eV": 4.18, "resistivity_times_mean_free_path_along_best_axis_1e-16_ohm_m2": 16.2, "resistivity_times_mean_free_path_along_worst_axis_1e-16_ohm_m2": 50.3}, "ground_state": {"method": "r²SCAN", "program": "dft", "energy_above_hull_meV_per_atom": 12, "magnetic_order": "none"}, "notes_on_the_results": {"notes": ["The plasma frequency is 4.18 eV along b, 3.08 at 22° from the normal to the ab plane and 1.98 at 12° from [10−1], with a root mean square of 3.21. On their own k-mesh, these sums have 0.45 states per eV and atom at the Fermi level.", "The resistivity times λ is 16.2 × 10⁻¹⁶ Ω m² along b, 25.9 at 21° from the normal to the ab plane and 50.3 at 14° from [10−1], with a harmonic mean of 24.9."]}, "run_times": {"this_property": ["r²SCAN single point with band energies, 13 runs (9 atoms, 200 k-points): from 11 s (bands at 86 k-points) to 41 s (bands at 1,236 k-points) on 16 vCPUs (AMD EPYC), summing to 5.7 min.", "BoltzTraP2, band interpolation and Boltzmann transport, 4 runs (9 atoms, 6 bands): from 3 s (86 irreducible k-points) to 14 s (1,675 irreducible k-points) on 4 vCPUs (AMD EPYC), summing to 26 s.", "BoltzTraP2, band interpolation and Boltzmann transport (9 atoms, 6 bands, 4,942 irreducible k-points): 64 s on 32 vCPUs (AMD EPYC).", "Together these used 2.1 vCPU-hours."]}}